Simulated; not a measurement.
{"formula": "Eu2H3Br", "space_group": "P-3m1", "property": "magnetic ground state among collinear orders", "method": {"name": "r²SCAN", "program": "dft", "known_error": "On compounds whose moments are Eu's in our tests, it told rightly whether a magnet has a net moment or is an antiferromagnet in 40 of 65, gave a net moment to 25 of the 51 antiferromagnets, and gave moments to all 6 that have no magnetic order. Its competing phases and elements may have used one too. Put on one zero, their energies agreed within 0.13 meV per atom in nine of ten, but about one magnetic run in fifty ended in another state."}, "notes": ["The moments are spins alone, and a site's is that within a sphere whose radius is about 0.4 of its atom's shortest bond.", "r²SCAN can make the volume of a compound of divalent Eu 5% too small.", "r²SCAN puts europium's filled 4f states too high, so the real gap may be much wider than r²SCAN's."], "caution": "Some of these results are doubtful; see the notes after them.", "structure": {"cell": {"a": 4.06, "c": 7.079}, "sites": [["Eu", "2d", "1/3", "2/3", 0.1902], ["H", "1a", 0, 0, 0], ["H", "2d", "1/3", "2/3", 0.8522], ["Br", "1b", 0, 0, 0.5]], "relaxed_in": "r²SCAN", "starting_structure": "a calculated one from the Materials Project"}, "values": {"magnetic_order": "ferromagnetic", "kind_of_order_is_decided_in_this_method": false, "net_moment_μB_per_formula_unit": 14.0, "magnetisation_T": 1.61, "site_moments_μB": {"Eu": 6.66}, "list_of_orders": [{"order": "parallel spins", "energy_meV_per_magnetic_atom": 0}, {"order": "spins opposed in none of the Eu–Eu pairs at 3.57 Å, all at 4.97 Å and all at 6.42 Å", "energy_meV_per_magnetic_atom": 0.2}, {"order": "spins opposed in 1/6 of the Eu–Eu pairs at 3.57 Å, 1/3 at 4.97 Å and 1/3 at 6.42 Å", "energy_meV_per_magnetic_atom": 7.1}, {"order": "spins opposed in 1/3 of the Eu–Eu pairs at 3.57 Å, 1/3 at 4.97 Å and all at 6.42 Å", "energy_meV_per_magnetic_atom": 13.1}]}, "ground_state": {"method": "r²SCAN", "program": "dft", "energy_above_hull_meV_per_atom": 0}, "notes_on_the_results": {"notes": ["By their coarse meshes of k-points, the list's energies can be several meV off.", "The magnetic order is undecided, since the lowest states are too close to rank with confidence. One of them has opposed spins and no net moment, and the values are for another. The pairs that Br bridges at over 140° are Eu–Br–Eu at 6.42 Å (180°).", "This is the lowest state found from nine collinear starts. The list's distances and energies, per Eu, are from rougher runs with fewer k-points, on the structure relaxed from parallel spins. With the full k-points, and relaxed only where that promised a gain, the best other state lies 0.2 meV per Eu higher. The gap depends on the order: in r²SCAN and on the same k-points, another state, with opposed spins and no net moment, has a gap that is 0.27 eV wider. The list leaves out further states, from +13.5 up."]}}